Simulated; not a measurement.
{"formula": "InSe", "space_group": "P6_3/mmc", "property": "core-level binding energy in X-ray photoemission", "of": {"line": "In 3d5/2"}, "method": {"name": "HSE06 without the valence electrons' spin–orbit coupling, with a core electron taken out of one atom in a supercell of 72 atoms, and the valence electrons relaxed (ΔSCF)", "program": "dft", "known_error": "In our tests without moments, this calculation in HSE06 put 15 measured lines of elements past Ti too low by 0.4 to 2.8 eV, so only differences between one element's crystals should be set against measurements."}, "notes": ["The hole leaves the supercell charged. The DFT code adds 0.21 eV for its periodic images, with the electrons' permittivity of 6.8 to 7.2 that it gives in r²SCAN.", "Counted from the valence band's top, an energy tells as much of that top as of the atom's charge, and a spectrum that is counted from the Fermi level would lie higher.", "The energies are the calculation's own, with no measured line to set their scale. In the supercell, the DFT code's search for a lower state of the electrons was off. Satellites, vibrations and surfaces are left out."], "caution": "The crystal's structure or ground state is in some doubt; see the notes after the results.", "structure": {"cell": {"a": 4.017, "c": 16.931}, "sites": [["In", "4f", "1/3", "2/3", 0.1677], ["Se", "4f", "1/3", "2/3", 0.5928]], "relaxed_in": "r²SCAN+rVV10", "starting_structure": "a calculated one from the Materials Project"}, "values": {"binding_energy_from_the_valence_band_top_eV": 441.73, "counted_from": "the valence band's top"}, "ground_state": {"method": "r²SCAN+rVV10", "program": "dft", "energy_above_hull_meV_per_atom": 0, "magnetic_order": "none"}, "notes_on_the_results": {"notes": ["The same calculation in plain r²SCAN gives 444.31 eV. Part of that difference is the core's own, and alike in all of the element's crystals.", "The remaining notes are on the crystal's structure and ground state.", "At its size, the gap in r²SCAN+rVV10 is typically 20 to 40% too narrow, by our tests, and can be under half the real one."]}, "run_times": {"this_property": ["HSE06 single point (8 atoms, 72 k-points): 14 s on 16 vCPUs (AMD EPYC).", "r²SCAN DFPT permittivity and Born charges with their ground state (8 atoms, 243 k-points, further k-points of its own for the field's response): 22 s on 16 vCPUs (AMD EPYC).", "pydefect, image-charge correction: 2 s on 4 vCPUs (AMD EPYC).", "HSE06 ΔSCF core-level binding energy from a ground state and a spin-polarised core-hole run (72 atoms, 2×2×2 k-mesh): 71 min on 32 vCPUs (Intel Xeon).", "r²SCAN+rVV10 single point (8 atoms, 72 k-points): 8 s on 4 vCPUs (AMD EPYC).", "r²SCAN single point (8 atoms, 72 k-points): 7 s on 4 vCPUs (AMD EPYC).", "r²SCAN ΔSCF core-level binding energy from a ground state and a spin-polarised core-hole run (72 atoms, 2×2×2 k-mesh): 3.5 min on 16 vCPUs (AMD EPYC).", "Together these used 39 vCPU-hours."]}}